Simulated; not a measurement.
{"formula": "Sr5P3F", "space_group": "P6_3/mcm", "property": "Seebeck coefficient against doping and temperature", "of": {"carriers": "holes"}, "method": {"name": "Boltzmann equation at a constant relaxation time, on r²SCAN's bands with spin–orbit coupling and without rVV10", "program": "The DFT code and BoltzTraP2 26.3.1", "known_error": "In our only tests with gaps over 1 eV in r²SCAN, on three oxides and TiCoSb, whose gaps reach 2.2 eV, it fell short of all 14 measured coefficients, typically by a third."}, "notes": ["BoltzTraP2 interpolated the bands from 75 k-points that symmetry leaves distinct, and misses further points near the edges by about 3 meV.", "Each mass is that of one parabolic band with as many holes and the same conductivity or Seebeck coefficient.", "The values without an axis are for grains of all orientations side by side.", "While one sign of carrier conducts, the coefficient depends on how the relaxation time changes with energy, and not on its length. The second set of values has scattering in proportion to the density of states, which in doped crystals missed measurements by more, nearly always falling short, and sometimes had the wrong sign.", "The highest power factor is sought among the dopings of 10¹⁷ to 10²¹ per cm³ that give the coefficient the carriers' own sign, and leave the Fermi level within 0.5 eV of the gap.", "Doping only moves the Fermi level in the static crystal's bands, which is crude at 10²¹ per cm³. Phonon drag and polarons are left out, and whether the crystal can be so doped or so heated isn't calculated.", "The remaining notes are on the crystal's structure and ground state.", "The gap in r²SCAN+rVV10 is typically 20 to 30% too narrow, by our tests."], "caution": "Some of these results are doubtful; see the notes after them.", "values": {"net_doping_per_cm3": [1e+18, 1e+19, 1e+20, 1e+21], "seebeck_coefficient_microvolt_per_K": {"300 K": [328, 149, 44, null], "600 K": [423, 232, 86, null], "900 K": [482, 288, 123, null]}, "seebeck_coefficient_with_scattering_by_density_of_states_microvolt_per_K": {"300 K": [273, 103, 14, null], "600 K": [362, 173, 34, null], "900 K": [415, 222, 58, null]}, "seebeck_coefficient_by_axis_microvolt_per_K": {"a": {"300 K": [328, 149, 43, null], "600 K": [422, 232, 84, null], "900 K": [480, 286, 120, null]}, "c": {"300 K": [329, 150, 44, null], "600 K": [424, 233, 87, null], "900 K": [483, 290, 126, null]}}, "conductivity_over_relaxation_time_1e18_per_ohm_m_s": {"300 K": [0.11, 1.0, 7.9, null], "600 K": [0.097, 0.94, 7.6, null], "900 K": [0.086, 0.84, 7.0, null]}, "conductivity_over_relaxation_time_by_axis_1e18_per_ohm_m_s": {"a": {"300 K": [0.066, 0.63, 4.8, null], "600 K": [0.059, 0.57, 4.5, null], "900 K": [0.052, 0.5, 4.2, null]}, "c": {"300 K": [0.19, 1.8, 14, null], "600 K": [0.17, 1.7, 14, null], "900 K": [0.15, 1.5, 13, null]}}, "undoped_seebeck_coefficient_microvolt_per_K": {"900 K": 401}, "undoped_seebeck_coefficient_with_scattering_by_density_of_states_microvolt_per_K": {"900 K": 662}, "undoped_seebeck_coefficient_by_axis_microvolt_per_K": {"a": {"900 K": 458}, "c": {"900 K": 366}}, "undoped_conductivity_over_relaxation_time_1e18_per_ohm_m_s": {"900 K": 0.0046}, "undoped_conductivity_over_relaxation_time_by_axis_1e18_per_ohm_m_s": {"a": {"900 K": 0.0027}, "c": {"900 K": 0.0086}}, "undoped_carriers_of_each_sign_per_cm3": {"900 K": 4.3e+16}, "fermi_level_below_the_valence_band_top_eV": {"300 K": [-0.03, 0.05, 0.23, null], "600 K": [-0.12, 0.01, 0.22, null], "900 K": [-0.24, -0.06, 0.19, null]}, "conductivity_mass_in_electron_masses": {"300 K": [0.26, 0.27, 0.35, null], "600 K": [0.29, 0.3, 0.37, null], "900 K": [0.33, 0.34, 0.4, null]}, "seebeck_mass_in_electron_masses": {"300 K": [0.28, 0.28, 0.32, null], "600 K": [0.29, 0.29, 0.32, null], "900 K": [0.31, 0.31, 0.34, null]}, "highest_power_factor_over_relaxation_time_1e10_W_per_m_K2_s": {"300 K": 2.3, "600 K": 6.2, "900 K": 11}, "doping_at_that_power_factor_per_cm3": {"300 K": 1e+19, "600 K": 4e+19, "900 K": 7e+19}, "seebeck_coefficient_at_that_power_factor_microvolt_per_K": {"300 K": 137, "600 K": 139, "900 K": 144}, "gap_of_these_bands_eV": 1.2}, "structure": {"cell": {"a": 8.726, "c": 6.895}, "sites": [["Sr", "4d", "1/3", "2/3", 0], ["Sr", "6g", 0.2471, 0, 0.25], ["P", "6g", 0.6078, 0, 0.25], ["F", "2b", 0, 0, 0]], "relaxed_in": "r²SCAN+rVV10", "starting_structure": "a guess, made by putting other elements into another crystal's structure, and relaxing or resizing it with learned potentials"}, "ground_state": {"method": "r²SCAN+rVV10", "program": "dft", "energy_above_hull_meV_per_atom": 0, "magnetic_order": "none"}, "notes_on_the_results": {"notes": ["The bands have a gap of 1.20 eV, against a gap of 1.20 eV without spin–orbit coupling.", "Within 0.3 eV of their top, the valence bands have maxima at Γ (one valley).", "The undoped values hang on the gap, and the coefficient above all on the assumption that electrons and holes have the same relaxation time. At 900 K they hold only for a perfect crystal, since a real one's defects can outnumber so few carriers. At 300 and 600 K the gap is too wide for the sums to give them.", "A null Seebeck coefficient at one doping is where the Fermi level would lie over 0.5 eV beyond the gap, which wasn't calculated."]}, "run_times": {"this_property": ["r²SCAN single point, 2 runs (18 atoms): 11 s (36 k-points) and 28 s (150 k-points) on 4 vCPUs.", "r²SCAN single point with band energies (18 atoms, 36 k-points, bands at 40 k-points): 12 s on 16 vCPUs (AMD EPYC).", "r²SCAN single point with band energies, 2 runs (18 atoms, 36 k-points): 16 s (bands at 11 k-points) and 21 s (bands at 8 k-points) on 4 vCPUs.", "r²SCAN+SOC single point with band energies, 3 runs (18 atoms, 36 k-points): from 23 s (bands at 20 k-points) to 48 s (bands at 51 k-points) on 16 vCPUs (AMD EPYC), summing to 1.7 min.", "BoltzTraP2, band interpolation and Boltzmann transport (18 atoms, 13 bands, 75 irreducible k-points): 4 s on 4 vCPUs (AMD EPYC).", "BoltzTraP2, band interpolation and search for valleys (18 atoms, 13 bands, 75 irreducible k-points): 2 s on 4 vCPUs (AMD EPYC).", "Together these used 36 vCPU-minutes."]}}